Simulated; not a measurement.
{"property": "binding of a point defect to a dislocation", "host": "SiC", "host_structure": "zinc-blende", "dislocation": "90° Shockley partial", "burgers_vector": "1/6⟨112⟩, 1.78 Å long", "line": "⟨110⟩", "glide_plane": "{111}", "core": "C core", "form": "glide set, with the double-period reconstruction", "defect": "interstitial Ni", "series": ["Interstitials at the 90° Shockley partial (C core; double period) in 3C-SiC, by defect", "Interstitial Ni at the dislocations of 3C-SiC, by dislocation"], "definition": "The defect's energy in the perfect crystal less that at its best place found at the core, each over the same cell without it, so that a positive value means attraction. The defect is defined by the atoms added and removed, and may take any shape. The main value has the Fermi level at the middle of each method's own gap, and on each side the charge that HSE06 makes stable there, among those found. The cores' own bands keep their filling.", "cell": "A periodic cell of 576 atoms, 12.3 Å long along the line, has two straight dislocations of opposite sign, joined by a ribbon of intrinsic stacking fault. Each lies 15 Å from the nearest other, and the cell was strained to cancel its mean stress, except along the line. The two cores are chemically unlike. One dislocation takes the defect.", "method": "Plane-wave PAW DFT in our DFT code, at 0 K, with no vibrations or spin–orbit coupling. Every run has a cutoff of 330 eV (the middle of its fade, and below the program's default for many elements) and Gaussian smearing of 0.01 eV. r²SCAN relaxed the structures, at its own lattice. The values in HSE06 and a dielectric-dependent r²SCAN hybrid (15.3% exact exchange, which is 1/ε∞ in r²SCAN) are single points on those. Each supercell's energy follows our DFT code's search for lower electronic states, magnetic ones included. The reference is a perfect supercell of 576 atoms with the same length along the line. Forces are under 0.02 eV/Å, at the k-point (¼, ¼, ¼). Charged cells have Kumagai and Oba's correction, with r²SCAN's static permittivity (a mean of 9.8), and the two cells are aligned by the potential at the atoms farthest from the cores. A charge counts only where our own test finds its carriers bound to the defect, and not spread through the cell or along a core. A carrier that only a hybrid's own relaxation would trap is missed.", "search": "At the core the learned potential PET-OMat made 96 relaxations, from unlike hollows and other places and from random leaps. At each charge of the main search another learned potential relaxed 76 starts. In 224 more in all, the interstitial had changed places with a near atom. DFT relaxed 17 structures: the lowest of those, and at other charges its own lowest and some with a bond opened. The perfect crystal was searched likewise, with 4 in DFT.", "known_errors": "This kind of calculation missed its small check against measurements. In Si, r²SCAN binds neutral O 44% and neutral B 90% more strongly than measured, and neutral Au 53% more weakly, though measurements average over sites. A weaker check of sites, mostly against images of nitride alloys, passed with 9 of 10: in eight cases in GaN, AlN and diamond (four from one experiment) r²SCAN puts the solute on the observed side of the core, as its size alone would, and in GaN it picks the dislocation that gathers more Al, but not the one that gathers more Mg. Binding energies in other hosts, and the charge levels, are unchecked. In 15 repeats, a cell with 1.8 times the atoms changed r²SCAN's binding by 0.025 eV (3%) on average, and by up to 0.08 eV (20%) for a charged dopant in GaAs. In 5, a longer line changed it by 0.016 eV (1%) on average. In 29 random cases, two searches from different seeds, one twice as wide and neither with exchanges of atoms, gave main values within 0.05 eV in 25. For a vacancy and an interstitial in SiC they differed by 0.6 and 0.7 eV (19 and 66%). In 6 cases the energy at some charge differed by over 0.1 eV, so the other charges and the levels are less sure. On 67 bindings in 14 semiconductors, r²SCAN in VASP differed by 0.024 eV (2%) on average, and at most by 0.18 eV (43%), for Cu in InP. That leaves out five in which VASP ended in another spin state, and those in which it gave no value. In 58 tests of r²SCAN, PBEsol and RPBE on small cells, these settings gave forces within 0.5% of those at 600 eV with the default cores.", "charge": {"at_the_core": 0, "in_the_perfect_crystal": 0}, "binding_energy_eV": {"r²SCAN": 1.72, "HSE06": 1.6, "dielectric-dependent r²SCAN hybrid": 1.76}, "agreement": "All find attraction. They span 0.16 eV, or 9% of their mean size.", "by_charge": {"+2": {"r²SCAN at the core": "2 C + 3 Si at 1.88–2.27 Å, 0.0 μB, but not stable while the clean core is neutral, so the core itself may hold these carriers", "r²SCAN in the perfect crystal": "4 C + 6 Si at 1.93–2.32 Å, 2.0 μB, and metastable, as freeing carriers to a band gains 0.18 eV"}, "+1": {"r²SCAN at the core": "3 C + 3 Si at 1.91–2.27 Å, 1.0 μB", "r²SCAN in the perfect crystal": "4 C + 5 Si at 1.91–2.32 Å, 1.0 μB", "binding_eV": {"r²SCAN": 1.97, "HSE06": 1.72}}, "0": {"r²SCAN at the core": "3 C + 1 Si at 1.83–2.14 Å, 0.0 μB", "r²SCAN in the perfect crystal": "4 C + 6 Si at 1.98–2.26 Å, 0.0 μB", "binding_eV": {"r²SCAN": 1.72, "HSE06": 1.6}}, "−1": {"r²SCAN at the core": "3 C + 4 Si at 2.05–2.41 Å, 1.0 μB, but not stable while the clean core is neutral, so the core itself may hold these carriers", "r²SCAN in the perfect crystal": "not calculated"}, "−2": {"r²SCAN at the core": "3 C + 4 Si at 2.07–2.43 Å, 0.0 μB, but not stable while the clean core is neutral, so the core itself may hold these carriers", "r²SCAN in the perfect crystal": "not calculated"}}, "charge_levels": {"about": "Transitions between the charges that count, in eV above the perfect crystal's valence edge, so with no shallow, hydrogen-like ones. HSE06 has only the charges that r²SCAN makes stable, or nearly so, in or near its gap, at the core or in the crystal. The core's are given only within the window in which the clean core stays neutral, as judged by the clean array's bands and by opening a bond to trap two carriers.", "r²SCAN": {"crystal's_gap": 1.72, "in_the_perfect_crystal": {"+1/0": 0.23}, "window": [0.52, 1.72], "at_the_core": "none found", "binding_eV_with_the_Fermi_level_at_the_window's_ends": [1.72, 1.72]}, "HSE06": {"crystal's_gap": 2.23, "in_the_perfect_crystal": {"+1/0": 0.7}, "window": [0.55, 2.23], "at_the_core": {"+1/0": 0.82}, "binding_eV_with_the_Fermi_level_at_the_window's_ends": [1.74, 1.6]}}, "by_place": {"about": "r²SCAN's binding at each unlike place that it relaxed, with the charge 0 there and in the perfect crystal.", "columns": ["x from the core's middle (Å)", "y", "the clean site's volume (% over the crystal's)", "nearest atoms", "binding (eV)"], "rows": [[-1.2, 1.1, 1.5, "3 C + 1 Si at 1.83–2.14 Å", 1.72], [1.4, 1.0, 3.0, "3 C + 1 Si at 1.79–2.11 Å", 1.61], [0.9, 0.0, 0.0, "3 C + 4 Si at 2.01–2.30 Å", 1.38], [-1.8, 1.8, 4.4, "4 C + 4 Si at 1.97–2.40 Å", 1.16]]}, "structures_in_r²SCAN": {"about": "Of the main states. Atoms are given in Å from the guest, with z along the line, and at the core y normal to {111}. The crystal's nearest neighbours are 1.89 Å apart. An interstitial's clean site is the six nearest atoms of the clean cell. A Löwdin charge depends on its basis, and suits only a comparison of the two places.", "clean_core": {"period_ang": 6.16, "in_6.16_ang_of_line": {"rings_of_3_4_5_or_7_atoms": {"5": 4, "7": 8}, "atoms_without_their_four_usual_neighbours": {"C bonded to 1 C and 3 Si": 4}}, "shortest_and_longest_bonds_ang": {"Si–C": [1.82, 2.01], "C–C": [1.68, 1.69]}, "least_and_greatest_bond_angle_deg": [92, 136]}, "at_the_core": {"ang_from_the_core's_middle": 1.6, "side": "away from the extra half-plane (stretched)", "clean_site's_Voronoi_volume_percent_over_the_crystal's": 1.5, "electron's_potential_energy_at_the_clean_site_over_the_far_atoms'_eV": -0.36, "nearest_atoms": "3 C + 1 Si at 1.83–2.14 Å", "host_atoms_that_moved_over_0.3_bonds": 1, "Lowdin_charge_e": 0.78, "moment_added_to_the_cell_muB": 0.0, "atoms": ["Ni 0.00 0.00 0.00", "C -1.33 -1.24 0.15", "C 1.14 -1.22 -0.98", "C 1.37 1.43 0.30", "Si 1.99 -0.57 0.53", "Si -1.94 -0.49 -1.41", "Si 0.34 2.05 -1.30", "C -1.57 1.42 -1.33", "Si -1.90 -0.49 1.73", "C -1.54 1.41 1.71", "Si 0.35 2.03 1.81", "Si 0.80 -0.49 -2.64", "Si -2.45 2.09 0.19", "C -1.01 -1.11 -2.91", "C 1.92 -1.25 2.35", "Si -1.31 -3.05 0.21", "C 1.20 1.39 -2.82"]}, "in_the_perfect_crystal": {"nearest_atoms": "4 C + 6 Si at 1.98–2.26 Å", "host_atoms_that_moved_over_0.3_bonds": 0, "Lowdin_charge_e": 0.7, "moment_added_to_the_cell_muB": 0.0, "relaxation_volume_from_the_cell's_pressure_ang3": 8.5, "atoms": ["Ni 0.00 0.00 0.00", "C -0.94 0.66 -1.62", "C -0.94 0.66 1.62", "C 1.87 0.66 0.00", "C 0.00 -1.99 0.00", "Si 0.92 1.31 -1.60", "Si 0.92 1.31 1.60", "Si -0.92 -1.31 -1.60", "Si -0.93 -1.31 1.60", "Si 1.85 -1.31 0.00", "Si -1.85 1.31 0.00"]}}, "run_times": ["r²SCAN relaxation of the host alone in the dipole's cell, with a search for lower electronic states, in our DFT code (576 atoms): 19 s on one H100.", "a search of a defect's sites and shapes, with the learned potential PET-OMat, 2 runs (576 atoms): 353 to 530 s each on 16 vCPUs (AMD EPYC).", "r²SCAN relaxation of the defect in the dipole's cell, with a search for lower electronic states, in our DFT code, 17 runs (577 atoms): 27 to 57 s each on one H100.", "relaxations with a learned potential, and not DFT, 16 runs (577 atoms): 7 to 26 s each on one shared H100.", "r²SCAN relaxation of the host after the guest has left, in the dipole's cell, with a search for lower electronic states, in our DFT code, 5 runs (576 atoms): 19 to 24 s each on one H100.", "HSE06 single point of the defect in the dipole's cell, with a search for lower electronic states, in our DFT code, 4 runs (577 atoms): 40 to 56 s each on one H100.", "HSE06 single point of the host alone in the dipole's cell, with a search for lower electronic states, in our DFT code (576 atoms): 29 s on one H100.", "r²SCAN relaxation of carriers that the clean core traps, in the dipole's cell, with a search for lower electronic states, in our DFT code, 2 runs (576 atoms): 24 to 63 s each on one H100.", "dielectric-dependent r²SCAN hybrid single point of the defect in the dipole's cell, with a search for lower electronic states, in our DFT code (577 atoms): 104 s on one H100.", "dielectric-dependent r²SCAN hybrid single point of the host alone in the dipole's cell, with a search for lower electronic states, in our DFT code (576 atoms): 43 s on one H100.", "r²SCAN relaxation of the host alone in the perfect supercell, with a search for lower electronic states, in our DFT code (576 atoms): 245 s on 16 vCPUs (AMD EPYC).", "r²SCAN relaxation of the defect in the perfect supercell, with a search for lower electronic states, in our DFT code, 4 runs (577 atoms): 22 to 64 s each on one H100.", "HSE06 single point of the defect in the perfect supercell, with a search for lower electronic states, in our DFT code, 3 runs (577 atoms): 41 to 115 s each on one H100.", "HSE06 single point of the host alone in the perfect supercell, with a search for lower electronic states, in our DFT code (576 atoms): 29 s on one H200.", "dielectric-dependent r²SCAN hybrid single point of the defect in the perfect supercell, with a search for lower electronic states, in our DFT code (577 atoms): 48 s on one H100.", "dielectric-dependent r²SCAN hybrid single point of the host alone in the perfect supercell, with a search for lower electronic states, in our DFT code (576 atoms): 36 s on one H200."]}